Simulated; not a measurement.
{"formula": "CaCl2·6H2O", "space_group": "P321", "property": "Pockels effect", "method": {"name": "r²SCAN perturbation theory for χ⁽²⁾, the Raman tensors and the Born charges, and r²SCAN+rVV10 finite displacements for the vibrations at Γ, in a clamped cell at 0 K and at low optical frequency", "program": "The DFT code, with our own scripts for combining those by Veithen, Gonze and Ghosez's formula", "known_error": "In our tests on ten bulk crystals with gaps over 1.5 eV in r²SCAN, a main entry was typically 16% from the measured one and 0.6 to 1.3 times it, but three or four times off against films of AlN and GaN, and other entries were rougher."}, "notes": ["r is in Voigt's notation, with x along a and z along c. Symmetry gives the entries that aren't listed, and all change sign in the inverted crystal.", "Each largest value is over all polarisations of the light and directions of the field. The field's sense, which isn't given, is the one that makes r positive, and its parts' signs follow that.", "A field E changes the refractive index n by −n³rE/2.", "The groups that contain hydrogen are held in one orientation here. In a real crystal such groups often turn or are disordered, which can average their share of the effect away.", "The remaining notes are on the crystal's structure and ground state.", "The gap in r²SCAN+rVV10 is typically 20 to 30% too narrow, by our tests."], "structure": {"cell": {"a": 7.796, "c": 3.835}, "sites": [["Ca", "1a", 0, 0, 0], ["O", "3e", 0.3126, 0, 0], ["O", "3f", 0.7867, 0, 0.5], ["H", "6g", 0.0997, 0.4374, 0.8975], ["H", "6g", 0.1137, 0.7674, 0.4731], ["Cl", "2d", "1/3", "2/3", 0.5659]], "relaxed_in": "r²SCAN+rVV10", "starting_structure": "a measured one from the Crystallography Open Database"}, "values": {"largest_r_pm_per_V": 1.24, "largest_n3r_pm_per_V": 4.74, "largest_n3r_over_the_permittivity_along_the_field_pm_per_V": 0.86, "of_the_largest_r": {"light_polarised": "at θ = 56° from z and φ = 30° from x", "field": "along b", "electrons_part_pm_per_V": 0.08, "ions_part_pm_per_V": 1.17, "clamped_permittivity_along_the_field": 5.51, "vibrations_that_give_most": [{"frequency_cm-1": 133, "part_pm_per_V": 1.17, "kinetic_energy": "61% on O, 20% on Cl and 13% on Ca"}, {"frequency_cm-1": 213, "part_pm_per_V": -0.54, "kinetic_energy": "76% on O and 15% on Cl"}, {"frequency_cm-1": 147, "part_pm_per_V": 0.43, "kinetic_energy": "41% on O, 33% on Cl and 22% on Ca"}]}, "r_pm_per_V": {"r41": -0.85, "r11": -0.66}, "electrons_parts_pm_per_V": {"r41": 0.0, "r11": -0.11}, "ions_parts_pm_per_V": {"r41": -0.85, "r11": -0.55}, "refractive_indices_for_light_polarised": {"across c": 1.577, "along c": 1.526}}, "measured": ["The measured refractive index is 1.492, for light polarised along c, on crystals grown from solution (McMurdie et al., NBS Monograph 25, Section 12, 1975).", "The measured refractive index is 1.55, for light polarised in the basal plane, on crystals grown from solution (McMurdie et al., NBS Monograph 25, Section 12, 1975).", "An index that is measured with visible or near-infrared light lies above its long-wavelength limit, and the more so the nearer the light is to the gap.", "Measured: refractive index 1.5504 (single crystal, at 589 nm, in the basal plane).", "Measured: refractive index 1.4949 (at 589 nm, along c).", "Measured: refractive index 1.55 (antarcticite, at 589 nm, in the basal plane).", "Measured: refractive index 1.495 (antarcticite, single crystal, at 589 nm, along c)."], "ground_state": {"method": "r²SCAN+rVV10", "program": "dft", "energy_above_hull_meV_per_atom": 0, "magnetic_order": "none"}, "notes_on_the_results": {"notes": ["The electrons' response keeps r²SCAN's own gap, which is about 5.6 eV on its k-mesh, though a mesh can miss the band edges. The cell is clamped, as above its acoustic resonances, so the part that a piezoelectric strain adds is left out.", "An assumed error of 0.06 eV/Å² in the force constants could change the largest r by about 0.21 pm/V.", "The product n³r is largest for about the same light and field as r.", "The ratio of n³r to the clamped permittivity along the field is largest for about the same light and field as r."]}, "run_times": {"this_property": ["r²SCAN DFPT Raman tensors and χ⁽²⁾ with their ground state (21 atoms, 16 k-points, 54-point k-mesh for the density and further k-points of its own for the field's response): 29 s on 16 vCPUs (AMD EPYC).", "r²SCAN+rVV10 finite-difference Γ-point phonons with their ground state (21 atoms, 45 k-points): 48 s on 16 vCPUs (AMD EPYC).", "r²SCAN DFPT permittivity and Born charges with their ground state (21 atoms, 45 k-points, further k-points of its own for the field's response): 8 s on 16 vCPUs (AMD EPYC).", "Together these used 23 vCPU-minutes."]}}